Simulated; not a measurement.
{"material": "amorphous Al₄₄B₃₁Ca₁₇Si₈ oxide", "nominal_atomic_percent": {"Al": 17.92, "B": 12.63, "Ca": 6.92, "O": 59.27, "Si": 3.26}, "how_its_cells_were_made": "The learned potential PET-MAD-S 1.6 cooled 6 melts of about 100 atoms (starting temperature 3300 to 3900 K) at 91 to 110 K/ps, with its pressure corrected to DFT's, to 45% of their starting temperature, and then to 300 K in a few ps. VASP, in r²SCAN+rVV10 without spin, then relaxed each glass's atoms and volume at 0 K. Springs kept the hot anions from pairing. So fast a quench leaves more disorder than a real glass has, and the composition may really crystallise or unmix.", "cell": "Number 3 of 6. One cell's values scatter about the glass's.", "atoms_in_the_cell": {"Al": 18, "B": 12, "Ca": 7, "O": 60, "Si": 4}, "structure": {"method": "A learned potential's quench, last relaxed in r²SCAN+rVV10 by our DFT code.", "cubic_cell_side_angstrom": 10.655, "positions_angstrom": {"Al": [[1.68, 9.5, 6.83], [8.69, 8.55, 8.78], [1.62, 7.0, 8.47], [1.33, 2.43, 4.06], [2.93, 3.95, 0.35], [5.57, 4.43, 8.71], [10.14, 0.5, 8.29], [2.48, 5.13, 2.74], [4.11, 10.53, 4.84], [5.29, 5.31, 0.61], [5.24, 1.82, 7.57], [8.77, 2.23, 3.79], [9.33, 10.35, 5.44], [9.99, 4.89, 4.18], [4.21, 2.79, 2.82], [8.22, 5.8, 9.85], [6.8, 1.39, 1.94], [2.33, 1.42, 6.89]], "B": [[4.28, 8.19, 0.95], [0.98, 6.99, 3.07], [10.62, 0.28, 2.9], [3.4, 7.85, 3.89], [4.3, 6.41, 7.57], [6.06, 9.73, 0.75], [1.98, 1.79, 0.13], [6.27, 10.01, 8.85], [1.06, 6.34, 0.66], [0.39, 2.8, 9.05], [7.61, 8.04, 4.55], [0.83, 8.42, 5.03]], "Ca": [[0.8, 9.14, 0.05], [8.7, 3.08, 7.36], [6.46, 5.58, 3.93], [3.11, 0.03, 1.99], [8.67, 8.56, 1.76], [3.51, 10.0, 9.23], [2.28, 4.34, 6.97]], "O": [[8.3, 9.12, 4.89], [1.14, 0.96, 3.08], [7.02, 1.23, 3.69], [3.99, 4.54, 1.83], [9.99, 1.95, 9.28], [1.95, 0.49, 10.55], [9.59, 0.63, 3.87], [3.29, 9.19, 3.77], [6.48, 5.46, 9.81], [10.39, 10.05, 1.93], [2.74, 2.35, 1.13], [4.67, 6.92, 0.83], [0.34, 7.96, 3.86], [6.38, 3.01, 8.16], [3.55, 2.3, 7.78], [8.84, 5.26, 8.27], [5.26, 1.98, 1.58], [9.86, 9.74, 9.25], [7.13, 10.47, 1.17], [5.42, 9.54, 5.38], [9.28, 7.66, 7.39], [1.17, 0.42, 7.74], [10.33, 3.15, 4.0], [5.41, 0.3, 8.38], [1.89, 8.01, 5.74], [1.48, 2.87, 10.01], [3.89, 1.19, 3.72], [5.45, 3.45, 4.02], [5.19, 9.12, 1.61], [7.31, 9.48, 8.25], [2.58, 6.96, 3.13], [5.77, 9.5, 10.08], [1.7, 2.46, 5.73], [7.53, 7.52, 3.31], [3.04, 10.56, 6.26], [2.57, 3.55, 3.49], [8.64, 4.96, 3.1], [4.3, 4.32, 9.99], [0.8, 5.61, 3.5], [0.67, 6.06, 7.37], [9.45, 5.42, 5.73], [1.88, 8.7, 8.39], [7.8, 2.97, 5.16], [0.49, 3.49, 7.93], [5.02, 5.3, 7.27], [8.49, 7.51, 10.2], [0.26, 9.57, 5.63], [9.2, 0.76, 6.81], [3.13, 8.77, 0.51], [3.13, 6.19, 8.23], [0.92, 6.78, 10.06], [4.68, 7.68, 7.18], [6.59, 4.82, 1.71], [6.82, 7.33, 5.54], [5.53, 1.53, 5.89], [0.58, 7.17, 1.67], [8.2, 2.65, 2.03], [8.92, 4.75, 0.41], [4.43, 7.19, 4.58], [1.76, 5.19, 1.01]], "Si": [[8.12, 4.3, 1.71], [9.71, 6.13, 7.18], [6.34, 2.3, 4.75], [5.36, 8.01, 5.73]]}}, "density": {"method": "The volume that VASP's r²SCAN+rVV10 gave after the learned potential's quench.", "known_error": "It was 4% from the measured density (root mean square) in 45 oxide glasses and dense films.", "g_per_cm3": 2.7}, "thermal_conductivity": {"method": "Calculated by the harmonic theory of Allen and Feldman, in r²SCAN+rVV10 without spin, by our plane-wave PAW DFT code. That relaxed the cell's atoms again at its volume, to 0.003 eV/Å, and found its force constants by perturbation theory, at 500 eV and Γ. They were interpolated to 4×4×4 wavevectors, with the long-ranged forces of the Born charges. A mode's diffusivity sums its couplings to the others by the heat flux, and we gave that sum's delta function a Gaussian's standard deviation of 1.5 meV, which is four spacings of the lower half of the modes. The modes have Bose–Einstein statistics, and the structure is frozen at every temperature. Anharmonicity, the long free paths of sound waves, any electrons' heat and a film's interfaces are left out.", "known_error": "It usually reads low, and it failed its check on films. For about 55 bulk oxide glasses at room temperature, it gave a median 0.8 of the measured value, and 0.65 to 1.1 for eight in ten. About a quarter of those were measured as diffusivities, which we multiplied by our own heat capacities. For 19 oxide and nitride films the median was 0.8 too, but that range was 0.5 to 1.6, and it predicted the changes between one laboratory's films no better than assuming none. In–Zn and In–Ga–Zn oxides read 0.45 to 0.75, and no oxide of Hf or Zr could be checked. Other temperatures are nearly unchecked, and the cold values can be much lower still, as Si₃N₄'s was at 100 K.", "at_300_k_w_per_m_k": 0.932, "along_x_y_and_z_at_300_k_w_per_m_k": [0.891, 1.03, 0.878], "by_temperature_w_per_m_k": {"100 K": 0.463, "150 K": 0.65, "200 K": 0.777, "250 K": 0.867, "300 K": 0.932, "400 K": 1.02, "500 K": 1.07, "600 K": 1.1}}, "dielectric_response": {"method": "Perturbation theory in r²SCAN+rVV10 by our DFT code, on a shifted 2×2×2 mesh, with the ions' part from the harmonic modes at Γ. One soft mode can dominate that part in a cell.", "known_error": "These weren't themselves checked against measurements. In 356 oxide cells both constants were a median 2% above those of a method in VASP, whose static constant erred by about 25% against measured oxides. That one was 1.6 to 1.8 times too high for five of nine films with much La or Zr, and only 0.4 to 0.6 of the four highest measured constants, those of Nb₂O₅, SrTa₂O₆, LaLuO₃ and a bismuth borate.", "electronic_dielectric_constant": 2.59, "static_dielectric_constant": 7.7, "mean_born_charges_e": {"Al": 2.69, "B": 2.14, "Ca": 2.38, "O": -1.72, "Si": 3.05}}, "run_times": ["r²SCAN+rVV10 relaxation, perturbation theory with a field and Allen–Feldman sums in our DFT code (101 atoms): 493 s on 16 vCPUs (AMD EPYC)."]}